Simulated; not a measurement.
{"material": "amorphous Si₈₈Zr₁₂ oxynitride with 72% N", "nominal_atomic_percent": {"N": 42.86, "O": 16.67, "Si": 35.62, "Zr": 4.86}, "how_its_cells_were_made": "The learned potential PET-MAD-S 1.6 cooled 6 melts of about 100 atoms (starting temperature 3600 to 4200 K) at 79 to 93 K/ps, with its pressure corrected to DFT's, to 45% of their starting temperature, and then to 300 K in a few ps. VASP, in r²SCAN+rVV10 without spin, then relaxed each glass's atoms and volume at 0 K. Springs kept the hot anions from pairing. So fast a quench leaves more disorder than a real glass has, and the composition may really crystallise or unmix.", "cell": "Number 3 of 6. One cell's values scatter about the glass's.", "atoms_in_the_cell": {"N": 42, "O": 17, "Si": 35, "Zr": 5}, "structure": {"method": "A learned potential's quench, last relaxed in r²SCAN+rVV10 by our DFT code.", "cubic_cell_side_angstrom": 10.543, "positions_angstrom": {"N": [[7.36, 2.58, 7.72], [7.83, 5.38, 7.93], [9.4, 6.19, 10.17], [9.43, 1.73, 3.46], [9.05, 4.01, 6.02], [4.92, 1.0, 6.36], [9.36, 6.57, 5.06], [0.04, 6.1, 7.5], [3.03, 9.67, 7.75], [2.58, 9.19, 2.24], [0.49, 3.21, 1.14], [0.92, 4.37, 5.42], [1.65, 1.86, 5.97], [2.67, 6.86, 7.95], [9.77, 3.23, 9.07], [9.02, 6.65, 2.29], [0.29, 8.47, 3.63], [3.69, 1.49, 8.69], [5.84, 10.12, 8.77], [5.19, 9.18, 1.4], [4.27, 0.63, 3.27], [9.36, 8.67, 0.91], [4.68, 5.24, 3.79], [4.12, 6.78, 1.44], [2.77, 3.16, 10.25], [0.73, 8.19, 9.19], [1.43, 5.43, 9.98], [6.66, 1.57, 4.49], [0.98, 1.0, 9.68], [3.49, 0.66, 0.72], [6.93, 0.36, 2.07], [6.18, 3.71, 5.93], [6.86, 7.23, 0.07], [8.45, 0.62, 9.15], [8.64, 8.61, 8.5], [5.96, 5.0, 1.43], [5.79, 9.54, 4.46], [7.39, 0.09, 6.56], [7.52, 4.06, 10.07], [2.66, 4.3, 7.69], [5.04, 6.22, 9.21], [0.07, 8.78, 6.45]], "O": [[9.78, 1.39, 6.92], [7.51, 4.84, 3.75], [5.07, 3.72, 8.51], [0.93, 7.19, 1.31], [2.49, 4.76, 2.05], [2.58, 6.93, 3.71], [1.46, 1.12, 2.62], [3.22, 8.51, 10.17], [2.39, 9.45, 4.91], [6.69, 8.05, 6.61], [9.74, 1.19, 0.86], [6.76, 7.02, 3.43], [5.93, 2.42, 0.01], [3.63, 3.52, 5.35], [7.54, 2.9, 2.12], [4.73, 5.8, 6.46], [8.43, 8.96, 4.69]], "Si": [[7.54, 10.07, 8.16], [6.46, 3.16, 9.11], [5.13, 0.61, 4.69], [3.69, 8.42, 1.19], [1.83, 4.22, 0.66], [10.54, 2.3, 10.31], [4.44, 0.19, 7.83], [6.78, 3.61, 0.96], [9.85, 8.25, 5.03], [8.39, 7.19, 0.72], [0.03, 1.83, 2.2], [4.04, 5.89, 7.9], [8.83, 4.81, 9.29], [0.47, 6.78, 10.36], [10.16, 5.31, 5.98], [10.23, 7.86, 2.18], [2.19, 3.47, 6.05], [7.06, 9.26, 5.55], [3.55, 3.19, 8.76], [3.43, 5.89, 2.77], [7.56, 4.19, 6.73], [5.44, 6.31, 0.36], [4.85, 4.56, 5.36], [2.02, 8.47, 3.67], [1.55, 5.58, 8.26], [8.26, 6.31, 3.74], [2.92, 0.36, 2.3], [2.61, 1.4, 10.06], [6.16, 5.52, 3.07], [6.56, 1.75, 6.22], [2.5, 8.37, 8.74], [8.95, 1.93, 8.18], [7.66, 1.56, 3.08], [5.74, 9.92, 2.79], [10.14, 7.88, 7.83]], "Zr": [[5.56, 0.3, 0.25], [6.86, 7.14, 8.4], [9.93, 9.98, 10.03], [1.59, 10.38, 6.42], [10.25, 2.49, 5.29]]}}, "density": {"method": "The volume that VASP's r²SCAN+rVV10 gave after the learned potential's quench.", "known_error": "It was 4% from the measured density (root mean square) in 45 oxide glasses and dense films.", "g_per_cm3": 3.26}, "thermal_conductivity": {"method": "Calculated by the harmonic theory of Allen and Feldman, in r²SCAN+rVV10 without spin, by our plane-wave PAW DFT code. That relaxed the cell's atoms again at its volume, to 0.003 eV/Å, and found its force constants by perturbation theory, at 500 eV and Γ. They were interpolated to 4×4×4 wavevectors, with the long-ranged forces of the Born charges. A mode's diffusivity sums its couplings to the others by the heat flux, and we gave that sum's delta function a Gaussian's standard deviation of 1.7 meV, which is four spacings of the lower half of the modes. The modes have Bose–Einstein statistics, and the structure is frozen at every temperature. Anharmonicity, the long free paths of sound waves, any electrons' heat and a film's interfaces are left out.", "known_error": "It usually reads low, and it failed its check on films. For about 55 bulk oxide glasses at room temperature, it gave a median 0.8 of the measured value, and 0.65 to 1.1 for eight in ten. About a quarter of those were measured as diffusivities, which we multiplied by our own heat capacities. For 19 oxide and nitride films the median was 0.8 too, but that range was 0.5 to 1.6, and it predicted the changes between one laboratory's films no better than assuming none. In–Zn and In–Ga–Zn oxides read 0.45 to 0.75, and no oxide of Hf or Zr could be checked. Other temperatures are nearly unchecked, and the cold values can be much lower still, as Si₃N₄'s was at 100 K.", "cautions": ["Some of these results are doubtful; see the notes after them."], "at_300_k_w_per_m_k": 1.08, "along_x_y_and_z_at_300_k_w_per_m_k": [1.15, 0.937, 1.15], "by_temperature_w_per_m_k": {"100 K": 0.427, "150 K": 0.66, "200 K": 0.84, "250 K": 0.976, "300 K": 1.08, "400 K": 1.22, "500 K": 1.31, "600 K": 1.36}, "notes_on_the_results": {"cautions": ["In this cell, halving or doubling the Gaussian changes the value at 100 K by 11%."]}}, "dielectric_response": {"method": "Perturbation theory in r²SCAN+rVV10 by our DFT code, on a shifted 2×2×2 mesh, with the ions' part from the harmonic modes at Γ. One soft mode can dominate that part in a cell.", "known_error": "These weren't themselves checked against measurements. In 356 oxide cells both constants were a median 2% above those of a method in VASP, whose static constant erred by about 25% against measured oxides. That one was 1.6 to 1.8 times too high for five of nine films with much La or Zr, and only 0.4 to 0.6 of the four highest measured constants, those of Nb₂O₅, SrTa₂O₆, LaLuO₃ and a bismuth borate.", "electronic_dielectric_constant": 3.99, "static_dielectric_constant": 9.11, "mean_born_charges_e": {"N": -2.47, "O": -2.03, "Si": 3.33, "Zr": 4.36}}, "run_times": ["r²SCAN+rVV10 relaxation, perturbation theory with a field and Allen–Feldman sums in our DFT code (99 atoms): 352 s on 16 vCPUs (AMD EPYC)."]}